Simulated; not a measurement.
{"title": "On α-AlF₃(01-12) at its fivefold site, one Al atom takes 3 H in exchange for the surface's halide", "sort": "ligand exchange", "process": "A model of a step in thermal atomic layer etching. Materials and reagents are varied systematically, so this pair needn't be a known or workable etch.", "surface": "α-AlF₃(01-12) at its fivefold site. The reacting atom is one of the top Al atoms, chosen for its low coordination. It starts with 5 F as neighbours, of which no F is terminal.", "notation": "Each energy is that of its equation's right side less the left, so it's negative where energy is released. What isn't in square brackets is a gas.", "series": [{"series": "On fluorides and fluorinated surfaces, a metal atom takes 3 H in exchange for the surface's halide", "what_changes": "the surface", "here": "α-AlF₃(01-12) at its fivefold site"}, {"series": "On surfaces of AlF₃, a metal atom takes 3 H in exchange for the surface's halide", "what_changes": "the face or the site", "here": "α-AlF₃(01-12) at its fivefold site"}, {"series": "On the fivefold site of the (01-12) face of a trifluoride of corner-sharing octahedra, a metal atom takes 3 H in exchange for the surface's halide", "what_changes": "the compound", "here": "AlF₃"}, {"series": "On α-AlF₃(01-12) at its fivefold site, one Al atom takes 3 of an anionic ligand in exchange for the surface's halide", "what_changes": "the ligand", "here": "H"}, {"series": "On α-AlF₃(01-12) at its fivefold site, one Al atom takes one H after another", "what_changes": "their number", "here": 3}, {"series": "On fluorides and fluorinated surfaces, a metal atom takes as many H as its valence", "what_changes": "the surface", "here": "α-AlF₃(01-12) at its fivefold site"}], "method": {"slab": "The slab was cut from the crystal, at r²SCAN+rVV10's lattice, as a stoichiometric and nonpolar one whose ending the learned potential PET-MAD chose. Both its sides were relaxed in r²SCAN+rVV10 before its lowest atoms were held. For this record DFT relaxed all but the 56 held atoms of the slab's 192 (Al₄₈F₁₄₄), in a periodic cell of 13.87 by 13.87 Å at 88° (1.92 nm²) that is 30 Å high.", "dft": "Plane-wave PAW DFT in our DFT code, with a cutoff of 570 eV (around which the plane waves fade out), the Γ point alone, Gaussian smearing of 0.02 eV and a dipole correction. Each gas is one molecule in a box, at the same cutoff. Structures were converged on r²SCAN+rVV10's own forces, to 0.03 eV/Å unless a doubt says otherwise, by our optimiser, in which a learned potential only chooses the next point. Each energy is then a single point with a search for lower electronic states, magnetic ones included. The values in HSE06-D3(BJ), rev-vdW-DF2, RPBE and ωB97M-V are such single points on r²SCAN+rVV10's structures, and not those methods' own minima or saddles. RPBE has no dispersion term, so can put a state that dispersion binds, as it does a large adsorbed molecule, far too high.", "search": "Each changed surface was searched with the potential PET-MAD-S 1.6, learned from r²SCAN without spin, with D3(BJ) added, in 432 to 576 relaxations from random starts, short hot dynamics, ligands placed anew and hops of anions. Only forms in which every ligand is whole and bonded to the reacting atom, and no other metal atom has moved by over 1.6 Å, were counted. Those counts include a deeper search, from new starts and with more moves of anions, for the surface with 2 H on its Al atom and 2 F fewer, the surface with 3 H on its Al atom and 3 F fewer and the surface without its Al atom and 3 F. The vacancy was also searched without the limit on moves. More starts were then made from these states' forms and their relatives' (with other ligands, or more or fewer, on this slab or a like one), and most were first relaxed and ranked with a second learned potential. Such a start led DFT to the given form of [the surface without its Al atom and 3 F, with its other metal atoms free to change sites]. This record's counts and times leave out that ranking, and the starts that weren't kept. Molecules' shapes and spins were searched with the learned potential OrbMol-v2. DFT relaxed the lowest one or few of each, and its own lowest is given. A lower form may exist.", "crystal": "The bulk crystal is AlF₃ in the space group R-3c, relaxed in r²SCAN+rVV10, with a 5×5×5 mesh of k-points."}, "known_errors": ["This sort missed our check against the temperatures at which chlorosilanes and TiCl₄ begin to etch fluoride powders, which tests only an order. Over 17 cases, the energy of an atom's whole removal from one flat face in r²SCAN+rVV10 put 28 of 38 like pairs (74%) in the measured order, where the mark was 75% and chance gives 50%. Those cases rest on seven slabs, and no other ligand or sort of surface was tested.", "A search with twice the effort and another seed led DFT to a form of one of the changed surfaces over 0.1 eV lower in 11 of 46 repeated cases (by up to 1.33 eV). Those repeats were made without any deeper search. On halides, slabs with 1.5 to 2.1 times the atoms changed 12 cases' energies by 0.076 eV on average (2.1% of their mean size), and by at most 0.22. VASP, on the same structures and where it found the same total moments, changed 26 cases' energies by 0.035 eV on average (1.3% of their mean size), and by at most 0.18. A finer k-mesh changed 24 cases' energies by 0.007 eV on average (0.2% of their mean size), and by at most 0.08.", "With two or more ligands on the atom, one search alone can miss a far lower form. ", "Molecules and crystals passed our check of the changes between like cases, against measured or tabulated enthalpies, which include the vibrations that these energies lack. r²SCAN+rVV10's mean errors, with their shares of the enthalpies' mean size, were 0.17 eV (5%) for 19 sublimations of halides, 0.10 eV (9%) for 13 gaseous dimers and adducts, 0.31 eV (33%) for 9 gas reactions that each exchange two to four F for Cl (half of it from InF₃ alone) and 0.33 eV (35%) for 4 reactions that form gaseous acetylacetonates. In the first two groups its values mostly lie above the enthalpies. On r²SCAN+rVV10's structures the four shares were 4, 8, 50 and 52% in HSE06-D3(BJ); 11, 10, 39 and 46% in rev-vdW-DF2; 43, 42, 41 and 53% in RPBE; 4, 5, 35 and 24% in ωB97M-V.", "Energies are electronic ones, extrapolated to no smearing, with no zero-point, thermal or entropy terms and no spin–orbit coupling. They hold for this slab and coverage, and the slab's size wasn't varied for this case.", "These are differences between minima. No barrier was calculated, nor any decomposition of the ligands, and each gas is the one written molecule, though some would condense or form larger ones."], "values": [{"quantity": "energy to take up the last ligand from its acid", "definition": "[the surface with 2 H on its Al atom and 2 F fewer] + H₂ → [the surface with 3 H on its Al atom and 3 F fewer] + HF", "eV": {"r²SCAN+rVV10": 2.38, "HSE06-D3(BJ)": 2.1, "rev-vdW-DF2": 2.17, "RPBE": 1.86, "ωB97M-V": 2.3}, "agreement": "The 4 methods with dispersion agree on the sign, and span 0.28 eV, or 12% of r²SCAN+rVV10's value. RPBE, without dispersion, has the same sign as r²SCAN+rVV10."}, {"quantity": "energy for the atom to leave with its ligands", "definition": "[the surface with 3 H on its Al atom and 3 F fewer] → [the surface without its Al atom and 3 F] + AlH₃", "eV": {"r²SCAN+rVV10": 3.92, "HSE06-D3(BJ)": 3.78, "rev-vdW-DF2": 3.41, "RPBE": 2.46, "ωB97M-V": 3.68}, "agreement": "The 4 methods with dispersion agree on the sign, and span 0.51 eV, or 13% of r²SCAN+rVV10's value. RPBE, without dispersion, has the same sign as r²SCAN+rVV10."}, {"quantity": "energy for the atom to leave as its plain halide", "definition": "[the starting surface] → [the surface without its Al atom and 3 F] + AlF₃", "eV": {"r²SCAN+rVV10": 5.7, "HSE06-D3(BJ)": 5.23, "rev-vdW-DF2": 4.76, "RPBE": 3.24, "ωB97M-V": 5.46}, "agreement": "The 4 methods with dispersion agree on the sign, and span 0.94 eV, or 16% of r²SCAN+rVV10's value. RPBE, without dispersion, has the same sign as r²SCAN+rVV10."}, {"quantity": "energy of the whole removal from this site", "definition": "[the starting surface] + 3 H₂ → [the surface without its Al atom and 3 F] + AlH₃ + 3 HF", "eV": {"r²SCAN+rVV10": 11.04, "HSE06-D3(BJ)": 10.05, "rev-vdW-DF2": 9.87, "RPBE": 8.04, "ωB97M-V": 10.51}, "agreement": "The 4 methods with dispersion agree on the sign, and span 1.17 eV, or 11% of r²SCAN+rVV10's value. RPBE, without dispersion, has the same sign as r²SCAN+rVV10."}, {"quantity": "energy of the vacancy's healing", "definition": "[the surface without its Al atom and 3 F] → [the surface without its Al atom and 3 F, with its other metal atoms free to change sites]", "eV": {"r²SCAN+rVV10": -0.71, "HSE06-D3(BJ)": -0.54, "rev-vdW-DF2": -0.72, "RPBE": -0.78, "ωB97M-V": -0.74}, "agreement": "The 4 methods with dispersion agree on the sign, and span 0.20 eV, or 28% of r²SCAN+rVV10's value. RPBE, without dispersion, has the same sign as r²SCAN+rVV10."}, {"quantity": "energy of the whole removal from the bulk crystal", "definition": "[one Al atom's share of the bulk crystal] + 3 H₂ → AlH₃ + 3 HF", "eV": {"r²SCAN+rVV10": 8.78, "HSE06-D3(BJ)": 7.95, "rev-vdW-DF2": 7.94, "RPBE": 6.61, "ωB97M-V": 8.31}, "agreement": "The 4 methods with dispersion agree on the sign, and span 0.84 eV, or 10% of r²SCAN+rVV10's value. RPBE, without dispersion, has the same sign as r²SCAN+rVV10."}, {"quantity": "dimerisation energy of the product", "definition": "2 AlH₃ → (AlH₃)₂", "eV": {"r²SCAN+rVV10": -1.8, "HSE06-D3(BJ)": -1.74, "rev-vdW-DF2": -1.59, "RPBE": -1.48, "ωB97M-V": -1.58}, "agreement": "The 4 methods with dispersion agree on the sign, and span 0.22 eV, or 12% of r²SCAN+rVV10's value. RPBE, without dispersion, has the same sign as r²SCAN+rVV10."}, {"quantity": "energy to take up the last ligand from another reagent", "definition": "[the surface with 2 H on its Al atom and 2 F fewer] + SiH₄ → [the surface with 3 H on its Al atom and 3 F fewer] + SiH₃F", "eV": {"r²SCAN+rVV10": 1.23, "HSE06-D3(BJ)": 1.1, "rev-vdW-DF2": 1.07, "RPBE": 0.89, "ωB97M-V": 1.2}, "agreement": "The 4 methods with dispersion agree on the sign, and span 0.16 eV, or 13% of r²SCAN+rVV10's value. RPBE, without dispersion, has the same sign as r²SCAN+rVV10."}, {"quantity": "energy of the whole removal from this site by that reagent", "definition": "[the starting surface] + 3 SiH₄ → [the surface without its Al atom and 3 F] + AlH₃ + 3 SiH₃F", "eV": {"r²SCAN+rVV10": 7.57, "HSE06-D3(BJ)": 7.05, "rev-vdW-DF2": 6.56, "RPBE": 5.12, "ωB97M-V": 7.2}, "agreement": "The 4 methods with dispersion agree on the sign, and span 1.01 eV, or 13% of r²SCAN+rVV10's value. RPBE, without dispersion, has the same sign as r²SCAN+rVV10."}], "notes": ["In the search for the surface with 2 H on its Al atom and 2 F fewer, the learned potential met a form 1.40 eV below its own lowest, in which a ligand broke up or bonded to another atom than a metal's, and which DFT didn't calculate. That potential is unreliable where electrons pass to such a metal: it put a hydride on ZrF₄ 2.2 eV lower with its H moved to an F, which in r²SCAN+rVV10 is 2.7 eV higher.", "With 2 H, a form with a ligand on a neighbouring atom may lie lower.", "With 2 H, 1 H lies under the surface, and no way there was calculated. So that state's energy isn't that of binding on top.", "In the search for the surface with 3 H on its Al atom and 3 F fewer, the learned potential met a form 1.57 eV below its own lowest, in which a ligand broke up or bonded to another atom than a metal's, and which DFT didn't calculate. That potential is unreliable where electrons pass to such a metal: it put a hydride on ZrF₄ 2.2 eV lower with its H moved to an F, which in r²SCAN+rVV10 is 2.7 eV higher.", "With 3 H, a form with a ligand on a neighbouring atom may lie lower.", "With 3 H, 1 H lies under the surface, and no way there was calculated. So that state's energy isn't that of binding on top.", "The energies of leaving and removal are to the vacancy at the atom's own site. Adding the energy of healing gives them once its neighbours have moved."], "states": {"about": "All of these are r²SCAN+rVV10's, unless a key names another method. An atom's number is its place in the cell, and a bonded neighbour is any atom within about 1.3 times the sum of the covalent radii. A slab's gap and edges are those of the whole thin slab at its k-points, surface states and underside included, so they aren't the material's own. Where a molecule has no bound empty level, its LUMO is a state of its box. The dipole is the whole cell's, and is positive where its positive end is on top. Numbers differ from state to state. Positions are those of the reacting atom, its ligands and their bonded neighbours, or of the atoms around a vacancy, with the vacuum along +z.", "each": [{"state": "the starting surface", "formula": "Al₄₈F₁₄₄", "bonded_neighbours_Å": {"Al16": "F102 1.73, F103 1.75, F101 1.76, F100 1.76, F104 1.76"}, "bonds_that_tie_it_to_the_surface_Å": {"Al16": [1.73, 1.75, 1.76, 1.76, 1.76]}, "bader_charges_e": {"Al16": 2.66}, "gap_eV": {"r²SCAN+rVV10": 6.76, "HSE06-D3(BJ)": 8.2}, "band_edges_from_the_vacuum_eV": {"r²SCAN+rVV10": {"highest_filled": -10.18, "lowest_empty": -3.42}, "HSE06-D3(BJ)": {"highest_filled": -11.37, "lowest_empty": -3.17}}, "dipole_e_Å": 0.0, "positions_Å": "Al16 10.92 3.88 14.53; F100 12.66 4.09 14.42; F101 10.80 5.52 15.13; F102 10.51 4.20 12.88; F103 9.29 3.56 15.10; F104 11.20 2.14 14.41"}, {"state": "the surface with 2 H on its Al atom and 2 F fewer", "formula": "Al₄₈H₂F₁₄₂", "other_starts_relaxed_by_dft_lie_higher_by_eV": [0.07, 0.09, 0.16, 0.33], "bonded_neighbours_Å": {"Al16": "H191 1.64, H192 1.67, F99 1.77, F102 1.77, F100 1.78"}, "bonds_that_tie_it_to_the_surface_Å": {"Al16": [1.77, 1.77, 1.78]}, "ligands'_bonds_to_metal_atoms_Å": ["H: H191–Al14 1.73, H191–Al16 1.64", "H: H192–Al16 1.67, H192–Al45 1.81"], "rise_from_its_starting_place_Å": -0.15, "bader_charges_e": {"Al16": 2.56, "H191": -0.78, "H192": -0.77, "sum over the ligands": -1.55}, "gap_eV": {"r²SCAN+rVV10": 6.55, "HSE06-D3(BJ)": 7.64}, "dipole_e_Å": -0.05}, {"state": "the surface with 3 H on its Al atom and 3 F fewer", "formula": "Al₄₈H₃F₁₄₁", "other_starts_relaxed_by_dft_lie_higher_by_eV": [0.06, 0.12, 0.32], "bonded_neighbours_Å": {"Al16": "H192 1.65, H191 1.68, H190 1.68, F101 1.78, F100 1.78"}, "bonds_that_tie_it_to_the_surface_Å": {"Al16": [1.78, 1.78]}, "ligands'_bonds_to_metal_atoms_Å": ["H: H190–Al16 1.68, H190–Al18 1.81", "H: H191–Al16 1.68, H191–Al45 1.80", "H: H192–Al14 1.73, H192–Al16 1.65"], "rise_from_its_starting_place_Å": -0.13, "bader_charges_e": {"Al16": 2.5, "H190": -0.78, "H191": -0.78, "H192": -0.78, "sum over the ligands": -2.33}, "gap_eV": {"r²SCAN+rVV10": 6.14, "HSE06-D3(BJ)": 7.12}, "band_edges_from_the_vacuum_eV": {"r²SCAN+rVV10": {"highest_filled": -9.58, "lowest_empty": -3.44}, "HSE06-D3(BJ)": {"highest_filled": -10.32, "lowest_empty": -3.2}}, "dipole_e_Å": -0.04, "positions_Å": "Al14 10.83 3.73 11.18; Al16 10.99 3.78 14.40; Al18 10.82 0.43 14.88; Al45 14.38 3.85 14.88; F100 10.87 5.46 15.00; F101 9.33 3.52 14.98; H190 11.21 2.11 14.35; H191 12.67 3.97 14.36; H192 10.59 4.13 12.84"}, {"state": "H₂", "formula": "H₂", "bonded_neighbours_Å": {"H1": "H2 0.74"}, "bader_charges_e": {"H1": 0.0, "H2": 0.0}}, {"state": "HF", "formula": "HF", "bonded_neighbours_Å": {"H1": "F2 0.92"}, "bader_charges_e": {"H1": 0.72, "F2": -0.72}}, {"state": "the surface without its Al atom and 3 F", "formula": "Al₄₇F₁₄₁", "other_starts_relaxed_by_dft_lie_higher_by_eV": [0.11, 0.18, 0.31], "bonded_neighbours_Å": {"F100": "Al14 1.70", "F101": "Al17 1.64", "Al35": "F176 1.64, F146 1.74, F91 1.78, F103 1.85, F141 1.87", "Al15": "F174 1.64, F98 1.77, F97 1.80, F99 1.82, F137 1.84", "Al17": "F101 1.64, F60 1.76, F114 1.81, F64 1.83, F102 1.83", "Al44": "F179 1.64, F171 1.72, F166 1.77, F167 1.85, F172 1.88", "F99": "Al43 1.78, Al15 1.82", "Al43": "F170 1.73, F168 1.75, F172 1.76, F169 1.77, F99 1.78"}, "gap_eV": {"r²SCAN+rVV10": 6.02, "HSE06-D3(BJ)": 7.42}, "dipole_e_Å": 0.46, "positions_Å": "Al15 11.12 7.30 14.75; Al17 10.87 0.34 14.80; Al35 7.53 3.87 14.70; Al43 14.56 7.33 14.50; Al44 14.53 3.80 14.86; F99 12.89 7.02 15.03; F100 10.51 4.28 12.85; F101 11.01 1.89 15.33"}, {"state": "AlH₃", "formula": "AlH₃", "bonded_neighbours_Å": {"Al1": "H3 1.58, H2 1.58, H4 1.58"}, "bader_charges_e": {"Al1": 2.27, "H2": -0.76, "H3": -0.76, "H4": -0.76}, "homo_lumo_gap_eV": {"r²SCAN+rVV10": 5.46, "HSE06-D3(BJ)": 6.05}, "positions_Å": "Al1 7.75 8.09 7.79; H2 9.26 8.27 7.39; H3 6.75 7.37 6.80; H4 7.23 8.63 9.19"}, {"state": "AlF₃", "formula": "AlF₃", "bonded_neighbours_Å": {"Al1": "F4 1.63, F3 1.63, F2 1.63"}, "bader_charges_e": {"Al1": 2.6, "F4": -0.87}}, {"state": "the surface without its Al atom and 3 F, with its other metal atoms free to change sites", "formula": "Al₄₇F₁₄₁", "other_starts_relaxed_by_dft_lie_higher_by_eV": [0.34, 0.46, 0.76, 0.89], "bonded_neighbours_Å": {"Al44": "F101 1.77, F100 1.78, F99 1.81, F91 1.90, F102 1.93, F142 1.97", "F102": "Al17 1.89, Al44 1.93", "F99": "Al44 1.81, Al15 1.90", "F100": "Al44 1.78, Al14 1.80", "F101": "Al44 1.77, Al35 1.84", "Al35": "F177 1.63, F175 1.81, F104 1.82, F178 1.83, F101 1.84", "Al16": "F136 1.76, F149 1.78, F105 1.80, F178 1.82, F104 1.82, F103 1.83", "Al33": "F171 1.63, F148 1.77, F147 1.80, F172 1.81, F166 1.89"}, "gap_eV": {"r²SCAN+rVV10": 6.68, "HSE06-D3(BJ)": 8.1}, "dipole_e_Å": 0.27}, {"state": "(AlH₃)₂", "formula": "Al₂H₆", "bonded_neighbours_Å": {"Al1": "H2 1.57, H3 1.57, H8 1.73, H4 1.73", "Al5": "H7 1.57, H6 1.57, H4 1.73, H8 1.73"}, "bader_charges_e": {"Al1": 2.3, "Al5": 2.3, "H8": -0.83}}, {"state": "SiH₄", "formula": "SiH₄", "bonded_neighbours_Å": {"Si1": "H2 1.48, H4 1.48, H3 1.48, H5 1.48"}, "bader_charges_e": {"Si1": 2.77, "H5": -0.69}}, {"state": "SiH₃F", "formula": "SiH₃F", "bonded_neighbours_Å": {"Si1": "H3 1.48, H2 1.48, H4 1.48, F5 1.60"}, "bader_charges_e": {"Si1": 2.96, "H4": -0.7, "F5": -0.87}}]}, "run_times": ["r²SCAN+rVV10 relaxation in our DFT code, with the learned potential PET-MAD choosing the steps, 19 runs (188 to 192 atoms): 57 to 701 s each on 16 vCPUs (AMD EPYC, AMD EPYC 9755, Intel Xeon, Intel Xeon 6975P-C).", "r²SCAN+rVV10 single point in our DFT code, with a search for lower electronic states, 19 runs (188 to 192 atoms): 75 to 328 s each on 16 vCPUs (AMD EPYC, AMD EPYC 9755, Intel Xeon, Intel Xeon 6975P-C).", "search for low forms with the learned potential PET-MAD and D3(BJ), 7 runs (188 to 192 atoms): 2,520 to 7,490 s each on 16 vCPUs (AMD EPYC).", "search for low forms with the learned potential PET-MAD and D3(BJ), 3 runs (188 to 192 atoms): 2,976 to 3,801 s each on 32 vCPUs (AMD EPYC).", "rev-vdW-DF2 single point in our DFT code, with a search for lower electronic states, 5 runs (188 to 192 atoms): 57 to 199 s each on 16 vCPUs (AMD EPYC, AMD EPYC 9755, Intel Xeon).", "RPBE single point in our DFT code, with a search for lower electronic states, 5 runs (188 to 192 atoms): 40 to 109 s each on 16 vCPUs (AMD EPYC, AMD EPYC 9755).", "HSE06-D3(BJ) single point in our DFT code, with a search for lower electronic states, 2 runs (188 to 192 atoms): 16 to 24 s each on one H200.", "ωB97M-V single point in our DFT code, with a search for lower electronic states, 2 runs (188 to 192 atoms): 45 to 52 s each on one H200.", "HSE06-D3(BJ) single point in our DFT code, with a search for lower electronic states, 2 runs (192 atoms): 418 to 804 s each on 16 vCPUs (AMD EPYC, Intel Xeon).", "a run of our DFT code that needed more memory, 2 runs (192 atoms): 521 to 1,276 s each on 16 vCPUs (AMD EPYC, Intel Xeon).", "ωB97M-V single point in our DFT code, with a search for lower electronic states, 2 runs (192 atoms): 768 to 2,230 s each on 32 vCPUs (AMD EPYC, AMD EPYC 9755).", "search for a molecule's low forms with the learned potential OrbMol-v2, 7 runs (2 to 7 atoms): 9 to 21 s each on 8 vCPUs (AMD EPYC, Intel Xeon).", "r²SCAN+rVV10 relaxation of a molecule in our DFT code, with the learned potential OrbMol-v2 choosing the steps, 7 runs (2 to 8 atoms): 10 to 37 s each on 16 vCPUs (AMD EPYC).", "r²SCAN+rVV10 single point of a molecule in our DFT code, with a search for lower electronic states, 7 runs (2 to 8 atoms): 29 to 117 s each on 8 vCPUs (AMD EPYC, Intel Xeon).", "rev-vdW-DF2 single point of a molecule in our DFT code, with a search for lower electronic states, 7 runs (2 to 8 atoms): 16 to 48 s each on 8 vCPUs (AMD EPYC, Intel Xeon).", "RPBE single point of a molecule in our DFT code, with a search for lower electronic states, 7 runs (2 to 8 atoms): 8 to 49 s each on 8 vCPUs (AMD EPYC, Intel Xeon).", "HSE06-D3(BJ) single point of a molecule in our DFT code, with a search for lower electronic states, 7 runs (2 to 8 atoms): 19 to 70 s each on 8 vCPUs (AMD EPYC, Intel Xeon).", "ωB97M-V single point of a molecule in our DFT code, with a search for lower electronic states, 6 runs (2 to 5 atoms): 63 to 215 s each on 8 vCPUs (AMD EPYC, Intel Xeon).", "HSE06-D3(BJ) single point in our DFT code, with a search for lower electronic states (188 atoms): 29 s on one H100.", "ωB97M-V single point in our DFT code, with a search for lower electronic states (188 atoms): 46 s on one H100.", "a run of our DFT code that needed more memory (8 atoms): 151 s on 8 vCPUs (Intel Xeon).", "ωB97M-V single point of a molecule in our DFT code, with a search for lower electronic states (8 atoms): 226 s on 16 vCPUs (Intel Xeon).", "r²SCAN+rVV10 single point of the bulk crystal in our DFT code, with a search for lower electronic states (8 atoms): 4 s on 16 vCPUs (AMD EPYC).", "rev-vdW-DF2 single point of the bulk crystal in our DFT code, with a search for lower electronic states (8 atoms): 4 s on 16 vCPUs (AMD EPYC).", "RPBE single point of the bulk crystal in our DFT code, with a search for lower electronic states (8 atoms): 3 s on 16 vCPUs (AMD EPYC).", "HSE06-D3(BJ) single point of the bulk crystal in our DFT code, with a search for lower electronic states (8 atoms): 42 s on 16 vCPUs (AMD EPYC).", "ωB97M-V single point of the bulk crystal in our DFT code, with a search for lower electronic states (8 atoms): 23 s on one H200."]}